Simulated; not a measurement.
{"formula": "Sr3Zr2O7", "space_group": "I4/mmm", "property": "dielectric response", "method": {"name": "r²SCAN perturbation theory, at 0 K", "program": "dft", "known_error": "In our tests against measurements, in r²SCAN, electronic permittivities under 5, in transition metals' compounds, were typically 10% off (4 crystals)."}, "notes": ["The indices and the reflectance, at normal incidence, hold well below the gap and above the vibrations, and the polarisability is by Clausius and Mossotti's relation. A single permittivity is a mean over directions, and the single index and the reflectance follow from the mean electronic permittivity. The principal indices are listed lowest first, and the birefringence is their spread.", "Tensors have x along a and y in the plane of a and b, and a Born tensor is that of the atom at its site's listed position, with a row for each direction of the field. An element's sites are numbered in the structure's order.", "The listed frequencies are harmonic, at Γ and transverse, with each degenerate set given once, and a negative one is imaginary. Stability away from Γ wasn't calculated.", "The remaining notes are on the crystal's structure and ground state.", "The gap in r²SCAN is typically 20 to 30% too narrow, by our tests."], "structure": {"cell": {"a": 4.138, "c": 20.958}, "sites": [["Sr", "2a", 0, 0, 0], ["Sr", "4e", 0, 0, 0.1863], ["Zr", "4e", 0, 0, 0.3999], ["O", "2b", 0, 0, 0.5], ["O", "4e", 0, 0, 0.3007], ["O", "8g", 0, 0.5, 0.0982]], "relaxed_in": "r²SCAN", "starting_structure": "a calculated one from the Materials Project"}, "values": {"static_permittivity": null, "electronic_permittivity": 3.99, "ionic_permittivity": null, "refractive_index": 2.0, "principal_refractive_indices": [1.994, 1.994, 2.008], "birefringence": 0.014, "reflectance_below_the_gap": 0.111, "electronic_polarisability_Å3_per_formula_unit": 21.4, "static_permittivity_tensor": null, "electronic_permittivity_tensor": [[3.98, 0, 0], [0, 3.98, 0], [0, 0, 4.03]], "born_charges_e": [{"site": "Sr1", "mean": 2.52, "tensor": [[2.55, 0, 0], [0, 2.55, 0], [0, 0, 2.45]]}, {"site": "Sr2", "mean": 2.46, "tensor": [[2.29, 0, 0], [0, 2.29, 0], [0, 0, 2.79]]}, {"site": "Zr", "mean": 5.7, "tensor": [[5.81, 0, 0], [0, 5.81, 0], [0, 0, 5.46]]}, {"site": "O1", "mean": -2.75, "tensor": [[-1.88, 0, 0], [0, -1.88, 0], [0, 0, -4.49]]}, {"site": "O2", "mean": -2.52, "tensor": [[-1.89, 0, 0], [0, -1.89, 0], [0, 0, -3.79]]}, {"site": "O3", "mean": -2.76, "tensor": [[-4.68, 0, 0], [0, -1.87, 0], [0, 0, -1.72]]}], "infrared_active_frequencies_cm-1": [-32, 46, 119, 136, 170, 202, 225, 277, 506, 577, 724], "permittivity_that_each_adds": null, "other_optical_frequencies_cm-1": [50, 97, 184, 185, 189, 189, 205, 218, 407, 573, 613], "highest_polar_longitudinal_frequency_cm-1": 745}, "ground_state": {"method": "r²SCAN", "program": "dft", "energy_above_hull_meV_per_atom": 37, "magnetic_order": "none"}, "notes_on_the_results": {"notes": ["The static permittivity is too unsure to count as a result. A vibration at Γ is imaginary, at 32i cm⁻¹, so in r²SCAN the crystal would distort, unless zero-point motion or heat holds it. The ions' response holds only at a minimum. Moving the atoms along the vibration at 32i cm⁻¹ would lower the space group to Imm2 or Fmm2, or further, depending on how its components are combined. From the electrons and the real vibrations alone, the static permittivity would be 46.7 in the plane of a and b and 25.2 along c, with a mean of 39.5.", "The lowest optical vibration's kinetic energy is 56% Sr and 41% O, and the highest one's 98% O.", "By site, the lowest vibration's kinetic energy is 55% Sr1, 16% O2 and 15% O1.", "The structure's symmetry forbids piezoelectricity.", "The remaining notes are on the crystal's structure and ground state.", "Another structure of this formula, one built by analogy in space group Ccce, lies 21 meV per atom below the crystal."]}, "run_times": {"this_property": ["r²SCAN DFPT Γ-point phonons, permittivity and Born charges with their ground state (12 atoms, 64 k-points, further k-points of its own for the field's response): 23 s on 16 vCPUs (AMD EPYC)."]}}